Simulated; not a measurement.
{"formula": "VCoAs", "space_group": "Pnma", "property": "effective masses", "method": {"name": "r²SCAN without spin–orbit coupling or phonons, as the bare bands' conductivity masses, averaged over each edge's carriers at 300 K", "program": "The DFT code and BoltzTraP2 26.3.1", "known_error": "We have no test on magnets, whose masses depend strongly on the functional."}, "notes": ["A carrier's mass is the harmonic mean over directions.", "The distance to the next band is the least at one k-point, among the states within 0.1 eV of the edge.", "The moments are held in their order, which a real crystal may have lost at 300 K. Another order, even of nearly the same energy, can halve or double a heavy mass.", "Coordinates of k are in the reciprocal axes of the conventional cell.", "The remaining notes are on the crystal's structure and ground state.", "r²SCAN can choose the wrong magnetic order, or give one to a crystal that really has none."], "caution": "Some of these results are doubtful; see the notes after them.", "values": {"electron_mass_mₑ": 3.0, "electron_masses_by_direction_mₑ": {"along b": 2.5, "along c": 2.9, "along a": 3.8}, "electron_density_of_states_mass_mₑ": 6.1, "effective_density_of_conduction_states_at_300_K_per_cm3": 3.8e+20, "conduction_bottom_at": "near k = (0.44, 0.29, 0)", "distance_to_the_next_conduction_band_of_its_spin_eV": 0.01, "hole_mass_mₑ": 2.2, "hole_masses_by_direction_mₑ": {"along b": 1.3, "along c": 2.6, "along a": 5.0}, "hole_density_of_states_mass_mₑ": 4.1, "effective_density_of_valence_states_at_300_K_per_cm3": 2e+20, "valence_top_at": "near k = (0, 0.15, 0)", "distance_to_the_next_valence_band_of_its_spin_eV": 0.02}, "structure": {"cell": {"a": 6.032, "b": 3.73, "c": 6.866}, "sites": [["V", "4c", 0.0241, 0.25, 0.1793], ["Co", "4c", 0.1406, 0.25, 0.5601], ["As", "4c", 0.2629, 0.25, 0.8767]], "relaxed_in": "r²SCAN", "starting_structure": "a calculated one from the Materials Project"}, "ground_state": {"method": "r²SCAN", "program": "dft", "energy_above_hull_meV_per_atom": 0, "magnetic_order": "antiferromagnetic"}, "notes_on_the_results": {"notes": ["HSE06 leaves no gap, so the real crystal may be a semimetal without these band edges.", "The remaining notes are on the crystal's structure and ground state.", "Learned potentials relaxed some other structures of this formula and put them higher, and DFT didn't calculate them, so one may still be lower.", "Calculated moments can open a gap as narrow as this crystal's in one that is really a metal, as r²SCAN's do in TaSe₂, though a real gap may also be wider."]}, "run_times": {"this_property": ["r²SCAN single point with band energies, 5 runs (12 atoms, 240 k-points, spin-polarised): from 22 s (bands at 69 k-points) to 64 s (bands at 320 k-points) on 16 vCPUs (AMD EPYC), summing to 3.9 min.", "r²SCAN single point with band energies (12 atoms, 240 k-points, bands at 1 k-point, spin-polarised): 49 s on 4 vCPUs (AMD EPYC).", "BoltzTraP2, band interpolation and Boltzmann transport (12 atoms, 16 bands, 570 irreducible k-points): 11 s on 4 vCPUs (AMD EPYC).", "Together these used 66 vCPU-minutes."]}}